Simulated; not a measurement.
{"material": "amorphous SiO₂/largely crystalline HfO₂ with an oxide layer of 50% Nd and 50% P", "family": "dipole layers between amorphous silica and largely crystalline hafnia", "design": {"dopant": "Nd", "codopant": "P", "share": 50}, "added_cations_1e14_per_cm2": {"Nd": 3.63, "P": 3.63}, "method": "Learned potentials made this structure. NEP89 quenched the two films, and PET-MAD relaxed them, and then, with every mass set to 25 u, melted the middle of the stack at 5000 K, held it at 3200 K for 4.5 ps, cooled it to 1400 K in 9 ps and then to 100 K, and relaxed it. r²SCAN in our DFT code at 500 eV (PAW, Γ point, dipole correction) then relaxed it for up to 12 steps, towards 0.12 eV/Å. Atoms tagged 0 stayed where the potentials put them, and those tagged 2 moved as one body. The undoped stacks' and crystalline oxides' values were calculated beforehand in our DFT code, with the same PAW files. A threshold shift is the vacuum step of a blank, which is the same stack with a layer of HfO₂, less this stack's. The learned potential is poor for open 4f shells, so it melted La in place of Nd, and only the DFT relaxation tells the two apart. There Nd is trivalent, with its 4f electrons held in the core, so their levels are left out of the gap. In trials with P alone, no chain of bonds joined the silica to the hafnia in 3 of 16 cells. The shift of such a cell is that of two separate faces with the oxide between them, and not of a bonded gate stack.", "check_against_measurements": "This method missed its check: for six elements, differences between mean shifts were 0.32 V off, where 0.25 was allowed and predicting no change gives 0.44. That supports a large change's direction, and not its size. The other quantities are unchecked. No measured shift was compared for Nd. No measured shift was compared for P.", "limits": "There is no silicon channel, gate metal or fixed charge, and the layer was put at the interface by hand. The potentials have no explicit long-range electrostatics. PET-MAD's energies favour large dipoles more than r²SCAN's do, so it probably exaggerates differences between layers. The slab's free faces can set its gap. The melt's height is fixed by an assumed volume for each oxide, which the added thickness mostly repeats.", "note": "This is one small glass. Its step scatters from glass to glass by 0.6 to 1.2 V, depending on the layer, so only the mean of many is a prediction. A state's shares are as our DFT code divides it among the atoms, and another division would give other shares.", "caution": "Some of these results are doubtful; see the notes after them.", "zero_of_the_shifts": "The blank only adds HfO₂ to HfO₂, which should shift nothing, yet its vacuum step lies 0.26 ± 0.05 V from that of the stack with no layer, for an unknown cause. So the zero of these shifts is unsure by about that much, and those from the blank were mostly more negative than the measured ones.", "threshold_shift_of_all_cells_V": {"mean": -0.519, "standard_error": 0.081, "cells": 128, "mean_from_the_stack_with_no_layer": -0.254}, "r2SCAN": {"vacuum_step_hafnia_less_silica_eV": -1.465, "slab_gap_eV": 4.301, "highest_filled_state_shares": {"Si": 0.0, "O": 0.94, "Hf": 0.04, "Nd": 0.01, "P": 0.0}, "lowest_empty_state_shares": {"Si": 0.0, "O": 0.4, "Hf": 0.6, "Nd": 0.0, "P": 0.0}, "threshold_shift_V": -0.014, "largest_force_left_eV_per_angstrom": 0.084, "dopants": {"Nd": {"effective_coordination_number": 4.97, "oxygen_bond_angstrom": 2.379, "share_of_its_oxygens_on_Si": 0.11, "share_of_its_oxygens_on_Hf": 0.42}, "P": {"effective_coordination_number": 3.96, "oxygen_bond_angstrom": 1.541, "share_of_its_oxygens_on_Si": 0.06, "share_of_its_oxygens_on_Hf": 0.38}}, "Si_O_Si_bridges": 47, "oxygens_on_one_Si": 2, "O_O_bonds": 0}, "structure_from_the_learned_potentials": {"cell_angstrom": [10.5, 10.5, 30.0], "elements": "Si O Si O O O O O O Si O O Si O O O Si O O O Si O O O Si O O O O O Si O Si Si Si Si Si Si O O O O O Si Si O O O Si O O Si O Si Si O O Si O Si O O O O Si O O O O O Si O O Hf O O O O O O O O Hf Hf O Hf O O Hf O O O O O O O O O Hf Hf Hf Hf Hf Hf Hf O Hf O O O O O Hf Hf Hf Hf O O O Hf O O O Hf O O O Hf O O O O O Hf Hf O O O O Hf O Hf O O Nd O O O Nd O O O P O O O O P Nd Nd O O P P O O O O", "tags": "001010011000010001111111000001010000111000110110110101100110010001101110211221221112112121212112221212111221111211212211222211222212122112121221111111111111111111111111", "positions_angstrom": [[4.132, 8.754, 5.939], [2.688, 8.373, 5.237], [9.681, 9.513, 11.965], [7.721, 10.191, 6.3], [8.382, 8.462, 12.213], [3.812, 10.216, 6.547], [1.936, 1.716, 6.057], [3.786, 3.255, 10.014], [4.05, 9.186, 12.284], [5.612, 3.394, 6.651], [0.353, 2.418, 8.147], [10.269, 0.332, 6.653], [8.254, 7.881, 8.474], [9.253, 2.819, 10.348], [8.756, 3.938, 7.909], [3.432, 5.638, 8.357], [9.342, 2.672, 8.74], [1.69, 2.005, 10.678], [2.083, 7.318, 12.186], [6.198, 2.498, 10.612], [3.599, 7.71, 11.692], [5.679, 5.078, 10.323], [7.808, 2.198, 12.57], [1.263, 6.427, 9.883], [0.407, 1.832, 6.609], [3.043, 1.366, 8.326], [9.001, 9.326, 8.457], [4.945, 4.82, 6.227], [0.233, 7.231, 5.558], [0.224, 8.719, 10.984], [9.237, 6.753, 5.997], [3.494, 7.714, 10.038], [8.638, 3.799, 6.282], [2.546, 6.866, 8.982], [3.883, 5.871, 6.802], [1.753, 7.31, 6.084], [0.766, 7.189, 11.23], [6.229, 2.464, 12.235], [3.9, 0.634, 10.597], [9.83, 2.774, 5.781], [2.514, 5.866, 5.907], [5.71, 3.415, 8.255], [10.484, 2.034, 12.602], [1.573, 2.074, 12.299], [7.04, 8.724, 6.081], [5.737, 3.986, 12.699], [10.151, 9.769, 13.451], [8.46, 1.379, 8.262], [5.345, 3.596, 9.777], [9.117, 0.324, 11.193], [4.424, 7.41, 6.827], [8.395, 6.996, 11.487], [5.634, 8.903, 5.277], [5.8, 5.442, 11.904], [9.145, 1.872, 11.68], [9.16, 6.843, 7.62], [8.917, 5.226, 5.569], [3.077, 1.814, 9.853], [8.028, 7.257, 9.932], [3.354, 1.25, 6.758], [6.888, 8.104, 7.602], [9.909, 6.402, 11.717], [7.098, 3.296, 5.985], [4.581, 2.198, 6.246], [8.854, 0.055, 7.412], [2.594, 0.909, 12.878], [5.24, 1.243, 12.758], [1.863, 7.658, 7.704], [7.274, 6.075, 12.183], [4.665, 6.572, 12.209], [3.979, 0.319, 12.18], [8.114, 7.74, 5.334], [9.192, 1.573, 24.709], [6.825, 1.789, 19.548], [8.529, 6.58, 18.866], [6.382, 1.57, 24.759], [9.192, 5.075, 24.706], [8.01, 8.422, 20.98], [1.452, 3.322, 22.947], [3.948, 8.571, 24.71], [4.743, 7.303, 15.66], [0.223, 5.056, 20.873], [10.12, 6.96, 17.386], [10.487, 10.32, 24.336], [5.17, 1.35, 20.544], [4.008, 3.185, 20.648], [3.943, 1.578, 24.705], [8.143, 5.048, 21.09], [7.82, 1.572, 23.236], [5.948, 6.607, 19.773], [3.984, 6.821, 22.75], [0.511, 8.833, 16.896], [9.198, 8.574, 24.709], [3.067, 5.092, 21.013], [9.112, 6.888, 15.752], [3.94, 5.075, 24.71], [6.382, 5.071, 24.76], [3.977, 3.329, 22.75], [7.132, 5.064, 19.318], [5.237, 6.822, 24.336], [6.986, 8.441, 19.144], [2.571, 5.073, 23.234], [9.558, 3.336, 20.667], [9.71, 6.949, 20.701], [4.04, 6.974, 20.428], [6.703, 3.322, 22.946], [10.489, 6.822, 24.331], [0.358, 3.35, 19.014], [4.226, 9.727, 16.144], [8.247, 3.277, 19.051], [8.064, 1.706, 21.161], [9.229, 3.321, 22.752], [1.551, 5.102, 19.247], [1.468, 1.592, 19.223], [7.819, 5.072, 23.235], [3.844, 10.266, 20.563], [9.232, 10.32, 22.752], [1.133, 5.073, 24.757], [6.301, 4.654, 17.425], [9.342, 10.286, 20.663], [1.132, 1.571, 24.763], [6.389, 8.574, 24.761], [6.706, 10.321, 22.944], [5.232, 3.322, 24.334], [5.18, 8.91, 19.983], [3.05, 0.326, 18.838], [6.708, 6.823, 22.949], [5.24, 10.32, 24.334], [1.456, 10.322, 22.947], [3.982, 10.319, 22.753], [2.879, 8.514, 21.078], [9.232, 6.824, 22.749], [2.69, 1.594, 21.098], [2.575, 8.573, 23.236], [2.568, 1.573, 23.236], [0.041, 1.496, 20.762], [5.799, 3.727, 20.036], [1.458, 6.824, 22.942], [10.495, 8.753, 20.959], [10.483, 3.321, 24.336], [10.45, 0.041, 18.778], [7.824, 8.572, 23.237], [1.139, 8.571, 24.759], [3.278, 6.254, 18.723], [3.843, 5.408, 16.405], [7.771, 3.112, 16.062], [0.634, 6.922, 19.25], [8.882, 8.817, 17.912], [3.563, 1.365, 16.599], [0.808, 5.284, 17.284], [7.584, 10.434, 19.371], [0.326, 4.13, 14.57], [9.989, 9.845, 17.47], [5.166, 3.325, 15.728], [2.917, 3.273, 18.965], [2.533, 5.479, 14.449], [6.314, 9.132, 14.898], [6.396, 3.286, 16.645], [10.204, 3.076, 16.542], [8.596, 8.856, 14.853], [9.442, 0.309, 16.442], [2.472, 3.253, 15.462], [1.829, 4.141, 14.36], [5.332, 8.686, 15.976], [1.37, 1.615, 17.209], [6.131, 8.526, 17.318], [2.127, 3.482, 12.941], [6.048, 2.092, 17.628]]}, "structure_after_r2SCAN": {"cell_angstrom": [10.5, 10.5, 30.0], "elements": "Si O Si O O O O O O Si O O Si O O O Si O O O Si O O O Si O O O O O Si O Si Si Si Si Si Si O O O O O Si Si O O O Si O O Si O Si Si O O Si O Si O O O O Si O O O O O Si O O Hf O O O O O O O O Hf Hf O Hf O O Hf O O O O O O O O O Hf Hf Hf Hf Hf Hf Hf O Hf O O O O O Hf Hf Hf Hf O O O Hf O O O Hf O O O Hf O O O O O Hf Hf O O O O Hf O Hf O O Nd O O O Nd O O O P O O O O P Nd Nd O O P P O O O O", "tags": "001010011000010001111111000001010000111000110110110101100110010001101110211221221112112121212112221212111221111211212211222211222212122112121221111111111111111111111111", "positions_angstrom": [[4.132, 8.754, 5.939], [2.688, 8.373, 5.237], [9.664, 9.489, 11.992], [7.721, 10.191, 6.3], [8.384, 8.419, 12.255], [3.812, 10.216, 6.547], [1.936, 1.716, 6.057], [3.783, 3.245, 10.019], [4.043, 9.162, 12.278], [5.612, 3.394, 6.651], [0.353, 2.418, 8.147], [10.269, 0.332, 6.653], [8.254, 7.881, 8.474], [9.24, 2.797, 10.348], [8.756, 3.938, 7.909], [3.432, 5.638, 8.357], [9.342, 2.672, 8.74], [1.688, 2.004, 10.68], [2.08, 7.283, 12.186], [6.191, 2.478, 10.605], [3.594, 7.686, 11.696], [5.677, 5.061, 10.316], [7.795, 2.174, 12.566], [1.258, 6.427, 9.873], [0.407, 1.832, 6.609], [3.043, 1.366, 8.326], [9.001, 9.326, 8.457], [4.945, 4.82, 6.227], [0.233, 7.231, 5.558], [0.214, 8.701, 11.014], [9.237, 6.753, 5.997], [3.493, 7.704, 10.042], [8.638, 3.799, 6.282], [2.546, 6.866, 8.982], [3.883, 5.871, 6.802], [1.753, 7.31, 6.084], [0.761, 7.168, 11.231], [6.217, 2.439, 12.228], [3.889, 0.618, 10.591], [9.83, 2.774, 5.781], [2.514, 5.866, 5.907], [5.71, 3.415, 8.255], [10.468, 1.982, 12.578], [1.556, 2.04, 12.299], [7.04, 8.724, 6.081], [5.723, 3.962, 12.687], [10.131, 9.76, 13.474], [8.46, 1.379, 8.262], [5.341, 3.581, 9.777], [9.081, 0.281, 11.198], [4.424, 7.41, 6.827], [8.395, 6.97, 11.492], [5.634, 8.903, 5.277], [5.795, 5.418, 11.894], [9.125, 1.835, 11.67], [9.16, 6.843, 7.62], [8.917, 5.226, 5.569], [3.072, 1.805, 9.856], [8.036, 7.271, 9.94], [3.354, 1.25, 6.758], [6.888, 8.104, 7.602], [9.908, 6.37, 11.708], [7.098, 3.296, 5.985], [4.581, 2.198, 6.246], [8.854, 0.055, 7.412], [2.577, 0.868, 12.861], [5.236, 1.21, 12.746], [1.863, 7.658, 7.704], [7.276, 6.035, 12.163], [4.659, 6.544, 12.21], [3.969, 0.293, 12.171], [8.114, 7.74, 5.334], [9.173, 1.44, 24.67], [6.794, 1.655, 19.526], [8.512, 6.408, 18.82], [6.364, 1.437, 24.72], [9.174, 4.942, 24.667], [7.983, 8.29, 20.943], [1.434, 3.188, 22.908], [3.929, 8.438, 24.671], [4.595, 7.279, 15.776], [0.198, 4.916, 20.844], [10.086, 6.828, 17.348], [10.468, 10.186, 24.296], [5.142, 1.216, 20.512], [3.982, 3.051, 20.605], [3.924, 1.444, 24.666], [8.12, 4.914, 21.056], [7.801, 1.439, 23.197], [5.918, 6.484, 19.747], [3.965, 6.687, 22.711], [0.48, 8.719, 16.853], [9.179, 8.44, 24.67], [3.035, 4.963, 20.966], [9.11, 6.833, 15.713], [3.921, 4.942, 24.671], [6.363, 4.938, 24.721], [3.958, 3.195, 22.711], [7.098, 4.936, 19.301], [5.218, 6.688, 24.297], [6.955, 8.316, 19.104], [2.552, 4.94, 23.195], [9.533, 3.188, 20.639], [9.686, 6.803, 20.658], [4.002, 6.841, 20.357], [6.684, 3.189, 22.907], [10.47, 6.689, 24.292], [0.337, 3.199, 19.008], [4.401, 9.8, 16.041], [8.229, 3.146, 19.0], [8.036, 1.585, 21.124], [9.21, 3.187, 22.713], [1.512, 4.962, 19.212], [1.444, 1.45, 19.167], [7.8, 4.939, 23.196], [3.819, 10.136, 20.508], [9.213, 10.187, 22.713], [1.114, 4.939, 24.718], [6.245, 4.532, 17.414], [9.319, 10.143, 20.624], [1.113, 1.438, 24.724], [6.37, 8.44, 24.722], [6.687, 10.188, 22.904], [5.213, 3.189, 24.294], [5.131, 8.783, 19.892], [3.06, 0.226, 18.772], [6.689, 6.69, 22.91], [5.221, 10.187, 24.295], [1.437, 10.189, 22.908], [3.963, 10.185, 22.714], [2.861, 8.383, 21.034], [9.213, 6.69, 22.71], [2.662, 1.463, 21.052], [2.556, 8.44, 23.197], [2.55, 1.439, 23.197], [0.016, 1.352, 20.736], [5.785, 3.593, 20.038], [1.44, 6.69, 22.902], [10.465, 8.613, 20.916], [10.464, 3.187, 24.297], [10.442, -0.077, 18.747], [7.805, 8.439, 23.198], [1.12, 8.437, 24.72], [3.264, 6.081, 18.644], [3.824, 5.284, 16.385], [7.725, 2.96, 16.085], [0.635, 6.79, 19.221], [8.912, 8.66, 17.998], [3.562, 1.322, 16.627], [0.69, 5.104, 17.285], [7.544, 10.309, 19.341], [0.312, 3.836, 14.697], [9.962, 9.698, 17.467], [5.136, 3.21, 15.709], [2.918, 3.132, 18.9], [2.361, 5.412, 14.563], [6.335, 8.83, 14.78], [6.347, 3.162, 16.64], [10.086, 2.94, 16.645], [8.605, 8.805, 14.849], [9.335, 0.138, 16.462], [2.596, 3.177, 15.48], [1.8, 4.008, 14.448], [5.351, 8.607, 15.925], [1.316, 1.508, 17.165], [6.195, 8.473, 17.25], [2.093, 3.433, 12.993], [5.961, 1.978, 17.625]]}, "notes_on_the_results": {"known_limit": "Where our DFT code holds a lanthanide's 4f shell in the core, it uses pslibrary's PAW files with an added f projector. That projector was set by agreement with VASP, so a repeat in VASP isn't wholly independent. "}, "run_times": ["melt and quench of 2 cells with the learned potential PET-MAD, 64 runs (168 atoms): 2,090 to 5,038 s each on 4 vCPUs (AMD EPYC, Intel Xeon).", "r²SCAN relaxation in our DFT code, 128 runs (168 atoms): 156 to 801 s each on 16 vCPUs (AMD EPYC, Intel Xeon).", "HSE06 single point in our DFT code, 4 runs (168 atoms): 459 to 855 s each on 16 vCPUs (AMD EPYC, Intel Xeon)."]}